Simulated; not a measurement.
{"subject": "Diffusion of one Au adatom at a close-packed step of Ni(100)", "series": ["Adatoms at a close-packed step of Ni(100), in which the adatom changes", "Au adatoms at a close-packed step of metals' fcc (100) faces, in which the substrate's metal changes"], "substrate": "The cell has Ni₈₀ and one adatom, in 10.05 × 11.51 Å at 84°, and is 23.3 Å high. It was cut from the fcc crystal (a = 3.554 Å in RPBE), with close-packed rows along x, and its lowest 40 atoms are held. The slab is the vicinal (9 1 1) face, whose straight steps have no kinks and lie only four or five rows apart. In RPBE the slab's moments of over 0.3 μB are all parallel. The clean slab was relaxed in each semilocal method, also from one random shake, which found nothing lower by over 0.02 eV. No other reconstruction was tried, whatever the real face does.", "method": {"RPBE": "Plane-wave PAW in the DFT code, with a cutoff of 420 eV (the middle of a smooth one), 3 × 3 k-points centred on Γ, Gaussian smearing of 0.15 eV extrapolated to zero, and a dipole correction. Spin is collinear, with a free moment. Each site and saddle is converged to 0.03 eV/Å on DFT's own forces, and each saddle's DFT curvature along its path is negative or nearly zero, unless a doubt says otherwise. Forces had an SCF tolerance of 1e-6 eV an atom, which is looser than the default. Each energy had the default, and the program's search for lower electronic states. In a magnetic slab that search keeps the order of the slab's moments.", "r²SCAN+rVV10": "Converged in the same way at its own lattice constant (-2.5%), with a cutoff of 510 eV. Its points began at RPBE's, and it had no search of its own for other sites or paths.", "search": "The learned potential PET-OMat-S v1.0.0, corrected to this case's 34 RPBE points, proposed the structures. From 18 unlike places it found 5 sites and traced 7 paths between sites, and 3 exchanges with one surface atom, of which DFT followed the lowest if it came within about 0.6 eV of the hops. Every energy here is DFT's, but which sites a saddle joins, and the stability of each point in other directions, rest on that corrected potential.", "left_out": "The energies have no zero-point or thermal part, and no spin–orbit coupling. The cell is neutral, and the surface has no defects but those named."}, "known_errors": ["Against 5 measured barriers along steps, r²SCAN+rVV10's median error is 35% (0.27 eV), and against 10 measured Ehrlich–Schwoebel barriers it is 0.15 eV (120% of their mean size), with 0.68 eV the worst. PBEsol's are 39% and 136%, and RPBE's 30% and 98%. Always guessing the median measured value would err by 18% and 0.05 eV (44%), so both miss our marks. It was noticed afterwards that one measured descent probably counts from a trap at the step's brink. Counted so, r²SCAN+rVV10's median error falls to 0.10 eV (85%), which still misses. Real steps have kinks, at which descent can be easier. On flat faces, mostly of metals, r²SCAN+rVV10's barriers have a median error of 26% against 87 measurements, which misses our mark of 20%.", "Against 26 measured adsorption energies of metal atoms, nearly all on metals, r²SCAN+rVV10's median error is 26% (0.53 eV; always guessing the measured median gives 15%), and it binds too strongly in 21. That misses our mark of 10%.", "A harder search from other starts, begun on another potential, was made for 7 random cases of this sort (1 slower one had not ended, and may do worse). It changed none of 27 barriers by over 0.03 eV, and 1 more had a value in only one of the searches. Rearranged structures are only met by chance, and it met one over 0.1 eV below the usual search's lowest in none of those cases.", "In 4 random cases at steps, one more layer with a finer k-mesh and more vacuum changed barriers by a mean of 0.02 eV (4% of their mean size) and at most 0.05 eV, and adsorption energies by a mean of 0.01 eV (1% or less of their mean size) and at most 0.01 eV. It changed one case's Ehrlich–Schwoebel barriers by more, from +0.09 to -0.06 eV by a hop, and from -0.07 to -0.16 by exchange. Wider terraces weren't tried. "], "meanings": "An adsorption energy is from the clean slab and the free atom, and is negative where the atom binds. The terrace's hop runs along the step, between the first and second rows behind the edge's own. A barrier for descending counts from the lowest site at the brink, or from the terrace's if the brink has none. An Ehrlich–Schwoebel barrier is the descent's saddle less that of the terrace's hop. In an exchange the adatom takes the place of an atom of the edge, and pushes it out to the step's foot. Exchange on the terrace and along the foot isn't covered, though on some (100) faces it is the terrace's easier move.", "energies_eV": {"barrier for hopping on the terrace": {"RPBE": 0.452, "r²SCAN+rVV10": 0.592}, "barrier for hopping along the step's foot": {"RPBE": 0.208, "r²SCAN+rVV10": 0.287}, "barrier for descending by a hop": {"RPBE": 0.533, "r²SCAN+rVV10": 0.956}, "Ehrlich–Schwoebel barrier, by a hop": {"RPBE": 0.052, "r²SCAN+rVV10": 0.368}, "barrier for descending by exchange": {"RPBE": 0.984, "r²SCAN+rVV10": 1.052}, "Ehrlich–Schwoebel barrier, by exchange": {"RPBE": 0.502, "r²SCAN+rVV10": 0.464}, "energy at the step's foot, from the terrace": {"RPBE": -0.206, "r²SCAN+rVV10": -0.242}, "adsorption energy at the step's foot": {"RPBE": -3.023, "r²SCAN+rVV10": -4.223}}, "rates_per_second": {"about": "At 25, 100, 250 and 400 °C, for crossing one copy of that saddle from the site that its barrier counts from, by transition-state theory with no tunnelling or recrossing. Every method takes RPBE's prefactors, which treat the adatom alone, on a held slab, as a quantum harmonic oscillator. The prefactors haven't been checked against measurements, and an error of 0.1 eV in a barrier changes a rate 49-fold at 25 °C and 5.6-fold at 400 °C.", "hopping on the terrace": {"prefactor": "1.7e12, 1.7e12, 1.7e12, 1.7e12 (from vibrations of 1.8, 1.8 and 3.0 THz at the site, and 1.8 and 3.2 THz across the saddle)", "RPBE": "3.8e4, 1.3e6, 7.3e7, 6.9e8", "r²SCAN+rVV10": "1.6e2, 1.7e4, 3.3e6, 6.1e7"}, "hopping along the step's foot": {"prefactor": "1.8e12, 1.8e12, 1.8e12, 1.8e12 (from vibrations of 1.6, 2.3 and 2.9 THz at the site, and 1.9 and 3.1 THz across the saddle)", "RPBE": "5.6e8, 2.9e9, 1.8e10, 5.1e10", "r²SCAN+rVV10": "2.6e7, 2.5e8, 3.2e9, 1.3e10"}, "descending by a hop": {"prefactor": "1.7e12, 1.7e12, 1.7e12, 1.7e12 (from vibrations of 1.8, 1.8 and 3.0 THz at the site, and 1.7 and 3.2 THz across the saddle)", "RPBE": "1.7e3, 1.1e5, 1.2e7, 1.7e8", "r²SCAN+rVV10": "1.2e-4, 2.1e-1, 1.0e3, 1.2e5"}, "descending by exchange": {"prefactor": "1.7e12, 1.7e12, 1.7e12, 1.7e12 (assumed to be that for hopping on the terrace, so these rates may be tenfold off or more)", "RPBE": "3.9e-5, 8.5e-2, 5.5e2, 7.1e4", "r²SCAN+rVV10": "2.7e-6, 1.0e-2, 1.2e2, 2.2e4"}}, "sites_and_saddles_in_RPBE": {"terrace site": {"nearest_neighbours_A": "2 Ni at 2.60, 2 Ni at 2.61", "distance_beyond_the_edge's_row_A": -3.7, "height_over_the_edge's_row_A": 1.96, "most_displaced_atom_of_the_slab": "Ni, by 0.06 Å", "adatom's_Bader_charge_e": -0.34, "adatom's_Hirshfeld_moment_muB_along_the_top_layer's": 0.05, "change_in_the_work_function_eV": -0.07, "atoms_around_the_adatom_A": "Au 0.00 0.00 0.00; Ni -1.29 1.53 -1.67; Ni 1.29 1.53 -1.66; Ni -1.29 -1.00 -2.04; Ni 1.29 -1.00 -2.04; Ni 0.00 0.53 -3.57"}, "saddle on the terrace": {"energy_over_the_terrace_site_eV": 0.452, "nearest_neighbours_A": "2 Ni at 2.50", "distance_beyond_the_edge's_row_A": -3.71, "height_over_the_edge's_row_A": 2.18, "most_displaced_atom_of_the_slab": "Ni, by 0.06 Å", "adatom's_Bader_charge_e": -0.3, "adatom's_Hirshfeld_moment_muB_along_the_top_layer's": 0.05, "change_in_the_work_function_eV": -0.05, "adatom's_rough_share_of_the_motion_along_the_path": 0.97, "atoms_around_the_adatom_A": "Au 0.00 0.00 0.00; Ni 0.00 1.60 -1.91; Ni 0.00 -0.98 -2.30; Ni 2.51 1.54 -1.90; Ni -2.51 1.54 -1.90; Ni -2.51 -0.93 -2.27; Ni 2.51 -0.93 -2.27; Ni 1.26 0.57 -3.81; Ni -1.26 0.57 -3.81"}, "site at the brink": {"energy_over_the_terrace_site_eV": -0.03, "nearest_neighbours_A": "4 Ni at 2.61", "distance_beyond_the_edge's_row_A": -1.19, "height_over_the_edge's_row_A": 1.93, "most_displaced_atom_of_the_slab": "Ni, by 0.05 Å", "adatom's_Bader_charge_e": -0.34, "adatom's_Hirshfeld_moment_muB_along_the_top_layer's": 0.04, "change_in_the_work_function_eV": -0.06, "atoms_around_the_adatom_A": "Au 0.00 0.00 0.00; Ni 1.28 1.51 -1.70; Ni -1.29 1.51 -1.70; Ni 1.28 -1.01 -2.03; Ni -1.29 -1.01 -2.03; Ni 0.00 0.53 -3.56"}, "saddle of the descent by a hop": {"energy_over_the_terrace_site_eV": 0.503, "nearest_neighbours_A": "2 Ni at 2.50", "distance_beyond_the_edge's_row_A": 0.69, "height_over_the_edge's_row_A": 2.06, "most_displaced_atom_of_the_slab": "Ni, by 0.05 Å", "adatom's_Bader_charge_e": -0.3, "adatom's_Hirshfeld_moment_muB_along_the_top_layer's": 0.04, "change_in_the_work_function_eV": 0.04, "adatom's_rough_share_of_the_motion_along_the_path": 1.0, "atoms_around_the_adatom_A": "Au 0.00 0.00 0.00; Ni -1.29 -0.36 -2.11; Ni 1.29 -0.36 -2.11; Ni 0.00 1.21 -3.53; Ni -1.26 -2.82 -2.49; Ni 1.26 -2.82 -2.49; Ni 0.00 -1.30 -3.99"}, "saddle of the descent by exchange": {"energy_over_the_terrace_site_eV": 0.954, "nearest_neighbours_A": "1 Ni at 2.50, 2 Ni at 2.55, 1 Ni at 2.92", "distance_beyond_the_edge's_row_A": -0.67, "height_over_the_edge's_row_A": 1.51, "most_displaced_atom_of_the_slab": "Ni, by 1.43 Å, with its neighbours 1 Ni at 2.31, 1 Ni at 2.34, 1 Au at 2.55, 1 Ni at 2.68 Å", "adatom's_Bader_charge_e": -0.38, "adatom's_Hirshfeld_moment_muB_along_the_top_layer's": 0.04, "change_in_the_work_function_eV": -0.04, "adatom's_rough_share_of_the_motion_along_the_path": 0.42, "atoms_around_the_adatom_A": "Au 0.00 0.00 0.00; Ni -0.69 -1.64 -1.75; Ni 1.90 1.00 -1.37; Ni -0.70 2.26 -0.96; Ni 1.85 -1.52 -1.68; Ni 0.60 -0.03 -3.20; Ni -3.01 0.96 -1.36; Ni -1.87 -0.04 -3.23; Ni 0.65 2.47 -2.86; Ni -3.17 -1.53 -1.74"}, "site at the step's foot": {"energy_over_the_terrace_site_eV": -0.206, "nearest_neighbours_A": "1 Ni at 2.62, 2 Ni at 2.63, 2 Ni at 2.65", "distance_beyond_the_edge's_row_A": 2.58, "height_over_the_edge's_row_A": 0.28, "most_displaced_atom_of_the_slab": "Ni, by 0.05 Å", "adatom's_Bader_charge_e": -0.35, "adatom's_Hirshfeld_moment_muB_along_the_top_layer's": 0.02, "change_in_the_work_function_eV": 0.0, "atoms_around_the_adatom_A": "Au 0.00 0.00 0.00; Ni 0.00 -2.54 -0.65; Ni 1.28 -0.96 -2.09; Ni -1.29 -0.96 -2.09; Ni 1.27 1.55 -1.73; Ni -1.28 1.55 -1.73; Ni 2.52 -2.51 -0.66; Ni -2.52 -2.51 -0.66; Ni 0.00 0.56 -3.66"}, "saddle along the step's foot": {"energy_over_the_terrace_site_eV": 0.002, "nearest_neighbours_A": "1 Ni at 2.52, 1 Ni at 2.65, 1 Ni at 2.67, 1 Ni at 2.71", "distance_beyond_the_edge's_row_A": 2.34, "height_over_the_edge's_row_A": 0.56, "most_displaced_atom_of_the_slab": "Ni, by 0.12 Å", "adatom's_Bader_charge_e": -0.32, "adatom's_Hirshfeld_moment_muB_along_the_top_layer's": 0.02, "change_in_the_work_function_eV": 0.0, "adatom's_rough_share_of_the_motion_along_the_path": 0.94, "atoms_around_the_adatom_A": "Au 0.00 0.00 0.00; Ni 0.09 -0.70 -2.42; Ni -1.17 -2.21 -0.89; Ni 0.09 1.81 -1.96; Ni 1.33 -2.18 -0.88; Ni -2.44 -0.65 -2.31; Ni 2.61 -0.65 -2.31; Ni -2.43 1.81 -1.99; Ni 2.60 1.82 -2.00; Ni -1.17 0.84 -3.90"}}, "clean_surface": {"work_function_eV": {"RPBE": 4.63, "r²SCAN+rVV10": 4.88}, "largest_Hirshfeld_moment_of_an_atom_muB": {"RPBE": 0.78, "r²SCAN+rVV10": 0.92}}, "free_atom": {"moment_muB": {"RPBE": 1.0, "r²SCAN+rVV10": 1.0}}, "run_times": ["r²SCAN+rVV10 relaxation of a bulk metal in the DFT code (1 atoms): 9 s on 8 vCPUs (AMD EPYC).", "r²SCAN+rVV10 relaxation of a clean slab (80 atoms): 1,338 s on 16 vCPUs (Intel Xeon).", "RPBE relaxation of a bulk metal in the DFT code (1 atoms): 8 s on 8 vCPUs (AMD EPYC).", "RPBE relaxation of a clean slab, 2 runs (80 atoms): 109 to 387 s each on 16 vCPUs (Intel Xeon 6975P-C).", "search for sites and paths on the learned potential PET-OMat-S v1.0.0 (81 atoms): 108 s on 8 vCPUs (Intel Xeon).", "RPBE single points that steer the search in the DFT code, 7 runs (81 atoms): 12 to 25 s each on one H100.", "search for sites and paths on the learned potential PET-OMat-S v1.0.0, corrected to the DFT points so far, 4 runs (81 atoms): 181 to 265 s each on 8 vCPUs (AMD EPYC, Intel Xeon).", "RPBE points that settle a minimum, and its search for lower states, in the DFT code, 4 runs (81 atoms): 26 to 38 s each on one H100.", "RPBE points that settle a saddle, and its search for lower states, in the DFT code, 4 runs (81 atoms): 29 to 60 s each on one H100.", "RPBE single point of a clean slab, with the search for lower states, in the DFT code (80 atoms): 491 s on 16 vCPUs (AMD EPYC 9755).", "RPBE states of a free atom in the DFT code (1 atoms): 9 s on 8 vCPUs (AMD EPYC).", "RPBE single points for the adatom's vibrations in the DFT code, 6 runs (81 atoms): 27 to 39 s each on one H100.", "r²SCAN+rVV10 single point of a clean slab, with the search for lower states, in the DFT code (80 atoms): 1,713 s on 16 vCPUs (Intel Xeon).", "r²SCAN+rVV10 states of a free atom in the DFT code (1 atoms): 33 s on 8 vCPUs (AMD EPYC).", "r²SCAN+rVV10 points that settle a minimum, and its search for lower states, in the DFT code, 3 runs (81 atoms): 52 to 55 s each on one H100.", "r²SCAN+rVV10 points that settle a saddle, and its search for lower states, in the DFT code, 4 runs (81 atoms): 52 to 83 s each on one H100."]}